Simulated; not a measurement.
{"formula": "Ba2Pd2Sn", "space_group": "Immm", "property": "plasma frequency and Fermi velocity", "method": {"name": "r²SCAN", "program": "The DFT code and BoltzTraP2 26.3.1", "known_error": "In our tests on 28 metals, its plasma frequencies missed the measured ones by 13% in the median and were mostly too high, most of all in the magnets Fe and FeSn, at 1.7 and 2.6 times the measured."}, "notes": ["BoltzTraP2 interpolated the bands from 613 irreducible k-points. The sums over the Fermi surface are at 300 K, without spin–orbit coupling. The plasma frequency is Drude's, unscreened. All electrons are taken to have one mean free path λ, which isn't calculated. Correlations that make electrons heavier are left out."], "caution": "The crystal's structure or ground state is in some doubt; see the notes after the results.", "values": {"plasma_frequency_eV": 3.61, "rms_fermi_velocity_1e5_m_per_s": 5.11, "resistivity_times_mean_free_path_1e-16_ohm_m2": 21.2, "lowest_plasma_frequency_eV": 1.55, "highest_plasma_frequency_eV": 4.87, "resistivity_times_mean_free_path_along_best_axis_1e-16_ohm_m2": 13.1, "resistivity_times_mean_free_path_along_worst_axis_1e-16_ohm_m2": 76.8}, "structure": {"cell": {"a": 4.68, "b": 6.017, "c": 9.995}, "sites": [["Ba", "4i", 0, 0, 0.3007], ["Pd", "4g", 0, 0.2551, 0], ["Sn", "2b", 0, 0.5, 0.5]], "relaxed_in": "r²SCAN", "starting_structure": "a calculated one from the Alexandria database"}, "ground_state": {"method": "r²SCAN", "program": "dft", "energy_above_hull_meV_per_atom": 56, "magnetic_order": "none"}, "notes_on_the_results": {"notes": ["The plasma frequency is 4.87 eV along a, 3.61 along b and 1.55 along c, with a root mean square of 3.61. On their own k-mesh, these sums have 0.54 states per eV and atom at the Fermi level.", "The resistivity times λ is 13.1 × 10⁻¹⁶ Ω m² along a, 19.1 along b and 76.8 along c, with a harmonic mean of 21.2.", "The remaining notes are on the crystal's structure and ground state.", "The crystal lies 56 meV per atom above another structure of this formula, one built by analogy with a form of Sr₂Pd₂Al, in space group Fdd2."]}, "run_times": {"this_property": ["r²SCAN single point with band energies, 2 runs (5 atoms, 300 k-points): 11 s (bands at 102 k-points) and 29 s (bands at 258 k-points) on 4 vCPUs.", "r²SCAN single point with band energies, 3 runs (5 atoms, 300 k-points): from 8 s (bands at 613 k-points) to 15 s (bands at 320 k-points) on 16 vCPUs (Intel Xeon), summing to 34 s.", "BoltzTraP2, band interpolation and Boltzmann transport, 3 runs (5 atoms, 4 bands): from 3 s (102 irreducible k-points) to 7 s (258 irreducible k-points) on 4 vCPUs (Intel Xeon), summing to 16 s.", "Together these used 13 vCPU-minutes."]}}